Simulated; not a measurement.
{"material": "A free film of polar orthorhombic (Pca2₁) ZrO2 with (111) faces, 5 layers of cations thick, at its crystal's own lattice, with 4 × (H2O taken up) on each face of the cell", "series": ["A free film of polar orthorhombic (Pca2₁) ZrO2 with (111) faces, 5 layers of cations thick, at its crystal's own lattice, with both faces ended alike. What changes is the ending.", "A free film of polar orthorhombic (Pca2₁) ZrO2 with (111) faces, 5 layers of cations thick, at its crystal's own lattice, with 4 × (H2O taken up) on each face of the cell. What changes is what cancels the polarisation's bound charge.", "A free film of a compound in the phase polar orthorhombic (Pca2₁) with (111) faces, 5 layers of cations thick, at its crystal's own lattice, with 4 × (H2O taken up) on each face of the cell. What changes is the compound.", "A free film of ZrO2 with faces that come from the fluorite cube's {111}, 5 layers of cations thick, at its crystal's own lattice, with 4 × (H2O taken up) on each face of the cell. What changes is the phase and its face.", "A free film of polar orthorhombic (Pca2₁) ZrO2 with (111) faces, 5 layers of cations thick, at its crystal's own lattice, with n × (H2O taken up) on each face of the cell. What changes is the number n.", "A free film of polar orthorhombic (Pca2₁) ZrO2 with (111) faces, at its crystal's own lattice, with 4 × (H2O taken up) on each face of the cell. What changes is the thickness."], "method": "Plane-wave PAW DFT in VASP 6.6.1, with static nuclei and a 600 eV cutoff, on a neutral periodic film of Zr20O48H16 with 14 Å of vacuum and a dipole correction. It was cut from the crystal's r²SCAN+rVV10 structure (indexed on a cell of 5.273, 5.062 and 5.085 Å at 90.0°, 90.0° and 90.0°), with a face of 7.175 × 7.310 Å at 60.8°. Energies are on a 1×2 k-mesh that is shifted off Γ. Levels are on a 2×2 one with Γ, which can miss a band's edge, and so are HSE06's energies, as differences from r²SCAN+rVV10's. One-shot HSE06 is HSE06's energy and levels on r²SCAN+rVV10's orbitals, without self-consistency. There is no vibrational energy, substrate or electrode. The learned potential PET-MAD, with an electrostatic term of ours, relaxed 1705 arrangements of a face on 1 cut of the crystal, with the inside held, and then 48 whole films. It also relaxed 4 starts made from the forms that like films take at another thickness or strain, in a smaller cell or in a like compound. With steps from PET-MAD, r²SCAN+rVV10 relaxed 4 structures, and this is the lowest that keeps the phase. The others ended +0.01, +0.01 and +0.05 eV from it. No larger cell was searched, and no other phase unless this film or a like one fell into it. Every atom was free, with no symmetry. The other functionals' values are single points on that structure and on its crystal's. By our own marks, a film keeps its phase if at most a twentieth of its middle layers' bonds break, as few are new, and as vectors they lie within 0.35 Å of the crystal's on average. A bond that moves by over 1.2 Å counts as broken.", "known_errors": ["r²SCAN+rVV10's adsorption energies of water, with no vibrations, against 10 heats measured on oxides' powders: 39% off on average (our mark is 25%), and 10 are too large in size; the changes between them are 59% off (mark 50%), and 26 of 33 go the right way. This missed our marks.", "r²SCAN+rVV10's adsorption energies of water and ammonia, with no vibrations, against 6 from thermal desorption off single faces of TiO2 and MgO: 24% off on average (our mark is 25%), and 5 are too large in size; the changes between them are 40% off (mark 50%), and 6 of 6 go the right way. This met our marks.", "r²SCAN+rVV10's surface energies with water, against 7 measured on powders: 62% off on average (our mark is 25%), and 0 are too large in size; the changes between them are 92% off (mark 50%), and 13 of 17 go the right way. This missed our marks.", "The crystals' ionisation energies in HSE06, one-shot or self-consistent, against 9 from photoemission on oxides and GaN: 7% off on average (our mark is 10%), and 3 are too large in size; the changes between them are 71% off (mark 50%), and 24 of 27 go the right way. This missed our marks.", "A search with twice the effort, from another seed, found a lower form, by over 0.02 J/m², in 3 of 34 films with an ending or moved ions that keep their phase. The largest gain was 0.09 J/m², or 8% of their mean surface energy.", "The records give the forms so found, but a film with no such start may have missed as much.", "With hydrogen on the faces, the levels depend on which of several nearly tied arrangements is lowest. In 33 of our first 94 watered films with several forms, those within 0.1 eV of each other differed by over 0.5 eV in the vacuum's step, and by up to 1.9 eV, or 30% of an ionisation energy.", "In PBEsol, Quantum ESPRESSO's energies for each area differ from VASP's by 1.1% on average, in 82 of our bare films.", "On average over the 319 of our bare ZrO2 films that had both, one-shot HSE06 differs from self-consistent HSE06 by 0.2% in the energy for each area, +0.05 eV (+0.6%) in the ionisation energy and +0.12 eV (+2.4%) in the gap."], "doubts": ["Some of these results are doubtful; see the notes after them."], "thickness_at_the_crystal's_density_nm": 1.48, "r²SCAN+rVV10_phase": "Of the 53 bonds that its middle has as cut, it has broken 0, and it has made 0 new. As vectors they lie 0.13 Å from the crystal's. The coordination there is 6.5. So it keeps its phase.", "energies": {"about": "The film's energy over that of its crystal and the gases, for the area of its two faces, so it's their mean. The cell takes up 8 H2O, as free molecules at 0 K.", "excess_energy_J_per_m2": {"r²SCAN+rVV10": -0.185, "r²SCAN": -0.226, "PBEsol": -0.285, "LDA": -0.593, "one-shot HSE06": -0.109}, "the_compound's_usual_phase": "monoclinic (P2₁/c)", "the_film's_energy_over_that_phase's_crystal_and_the_gases_meV_per_cation": {"r²SCAN+rVV10": -18.0, "r²SCAN": -14.5, "PBEsol": -29.2, "LDA": -129.2, "one-shot HSE06": 31.3}, "its_own_crystal's_part_of_that_meV_per_cation": {"r²SCAN+rVV10": 34.8, "r²SCAN": 50.0, "PBEsol": 52.3, "LDA": 40.1, "one-shot HSE06": 62.4}, "coverage": "8.74 × (H2O taken up) per nm²", "energy_of_the_change_from_the_bare_film_eV": {"for": "each (H2O taken up)", "r²SCAN+rVV10": -1.266, "r²SCAN": -1.124, "PBEsol": -1.126, "LDA": -1.519, "one-shot HSE06": -0.967, "methods_agree_on_the_sign": "yes"}}, "r²SCAN+rVV10_stress": {"about": "The film's stress beyond its crystal's, as the mean of its two faces. It's positive where a face would shrink, and x is along the cell's first axis.", "excess_stress_N_per_m": {"xx": -0.72, "yy": -0.09, "xy": -0.44}}, "r²SCAN+rVV10_polarisation": {"the_crystal's_bound_charge_by_formal_charges": "0.91 e on each face of the cell (32 μC/cm²), positive on the bottom", "cations'_mean_shift_against_the_anions_along_x_y_and_the_normal_A": {"in_the_crystal": [0.205, -0.115, -0.169], "in_the_film's_middle": [0.188, -0.084, -0.054]}, "about_that_shift": "The film's is the crystal's, plus the mean change in each middle cation's offset from the centre of the 8 anions that are its nearest in the unstrained crystal. ", "that_shift_in_the_middle_along_the_crystal's_as_percent_of_it": 69}, "levels_eV": {"the_top's_vacuum_over_the_bottom's": {"r²SCAN+rVV10": 1.24, "r²SCAN": 1.24, "PBEsol": 1.07, "LDA": 1.1}, "about_the_edges": "Against the vacuum beside each face. The film's own edges are its last filled and first empty levels, wherever in the film they lie. The crystal's edges are those of the bulk, placed by the mean potential at the middle layers' cations, so they leave out surface states and confinement.", "the_film's_own_edges": {"r²SCAN+rVV10": {"top": {"ionisation_energy": 5.78, "electron_affinity": 2.51}, "bottom": {"ionisation_energy": 4.54, "electron_affinity": 1.27}, "gap": 3.27}, "one-shot HSE06": {"top": {"ionisation_energy": 6.53, "electron_affinity": 2.06}, "bottom": {"ionisation_energy": 5.3, "electron_affinity": 0.82}, "gap": 4.47}}, "the_crystal's_edges": {"r²SCAN+rVV10": {"top": {"ionisation_energy": 6.43, "electron_affinity": 2.04}, "bottom": {"ionisation_energy": 5.19, "electron_affinity": 0.81}, "gap": 4.39}, "one-shot HSE06": {"top": {"ionisation_energy": 7.17, "electron_affinity": 1.57}, "bottom": {"ionisation_energy": 5.94, "electron_affinity": 0.33}, "gap": 5.6}}, "change_in_the_crystal's_ionisation_energy_from_the_bare_film_as_the_faces'_mean": {"r²SCAN+rVV10": -1.63, "one-shot HSE06": -1.64, "methods_agree_on_the_sign": "yes"}}, "r²SCAN+rVV10_structure": {"about": "Coordinations are Hoppe's effective ones, with their weighted bond lengths. An anion's charge is Bader's, with its hydrogens'. A face's anions are those down to 1.2 Å under its outer layer of cations.", "space_group_within_0.05_A": "P1", "its_cut_leaves_two_like_faces": false, "the_crystal": {"coordination": 6.8, "bond_A": 2.148, "bader_charge_e": 2.68, "anions": ["4 O on 3 cations at 2.12 Å, -1.33 e", "4 O on 4 cations at 2.19 Å, -1.35 e"]}, "layers_of_cations_from_the_top": {"coordination": [6.5, 6.5, 6.5, 6.4, 6.4], "bond_A": [2.144, 2.137, 2.137, 2.136, 2.133], "bader_charge_e": [2.68, 2.68, 2.68, 2.68, 2.68]}, "spacings_between_them_A": [2.969, 2.989, 2.99, 2.997], "their_changes_from_the_crystal's_percent": [0.1, 0.8, 0.8, 1.0], "each_face's_anions_and_any_foreign_ones_inside": {"top": ["1 O on 2 cations at 2.03 Å, -1.29 e", "4 O on 3 cations at 2.13 Å, -1.32 e", "2 O on 4 cations at 2.20 Å, -1.34 e", "1 OH on 1 cation at 2.13 Å, -0.67 e", "1 OH on 2 cations at 2.20 Å, -0.70 e", "1 OH2 on 0 cations, -0.01 e", "2 OH2 on 1 cation at 2.30 Å, +0.00 e"], "bottom": ["4 O on 3 cations at 2.12 Å, -1.32 e", "2 O on 4 cations at 2.21 Å, -1.35 e", "2 OH on 1 cation at 2.14 Å, -0.71 e", "1 OH on 2 cations at 2.22 Å, -0.71 e", "1 OH on 3 cations at 2.31 Å, -0.71 e", "2 OH2 on 1 cation at 2.40 Å, -0.02 e"]}, "cell_A": [[7.175, 0.0, 0.0], [3.572, 6.378, 0.0], [0.0, 0.0, 33.4]], "fractional_positions": {"H": "0.7041 0.4062 0.7902; 0.6089 0.4272 0.7459; 0.9247 0.1423 0.7443; 0.8219 0.5495 0.7373; 0.1568 0.0501 0.7287; 0.2955 0.6038 0.7281; 0.8062 0.7579 0.7134; 0.3192 0.3144 0.7099; 0.7300 0.9222 0.2406; 0.0646 0.0823 0.2405; 0.6074 0.4605 0.2354; 0.4367 0.7785 0.2320; 0.8529 0.5073 0.2295; 0.0687 0.5141 0.2282; 0.4663 0.3655 0.2258; 0.0828 0.7915 0.2098", "O": "0.7453 0.3881 0.7625; 0.0419 0.0165 0.7316; 0.8903 0.6031 0.7187; 0.4268 0.4875 0.7184; 0.2573 0.2424 0.6946; 0.7310 0.9587 0.6837; 0.3104 0.8577 0.6730; 0.7962 0.3184 0.6726; 0.1354 0.6401 0.6560; 0.6700 0.6749 0.6379; 0.1297 0.1856 0.6275; 0.5082 0.2642 0.6266; 0.9282 0.9560 0.6027; 0.4044 0.6321 0.5919; 0.9796 0.5413 0.5880; 0.4702 0.9876 0.5868; 0.8039 0.3314 0.5658; 0.3269 0.3508 0.5479; 0.7837 0.8724 0.5394; 0.1816 0.9462 0.5371; 0.5901 0.6396 0.5118; 0.0614 0.3193 0.5020; 0.1303 0.6749 0.4994; 0.6395 0.2286 0.4986; 0.4626 0.0181 0.4764; 0.9864 0.0335 0.4584; 0.4405 0.5573 0.4495; 0.8423 0.6335 0.4480; 0.2494 0.3254 0.4226; 0.7200 0.0048 0.4126; 0.7910 0.3598 0.4099; 0.2963 0.9162 0.4090; 0.1219 0.7038 0.3879; 0.6446 0.7198 0.3695; 0.1002 0.2439 0.3603; 0.5059 0.3192 0.3589; 0.9071 0.0032 0.3316; 0.3695 0.7069 0.3224; 0.9565 0.6060 0.3202; 0.4493 0.0452 0.3201; 0.7773 0.3961 0.3005; 0.3042 0.4054 0.2842; 0.7621 0.9246 0.2685; 0.1377 0.0245 0.2654; 0.5780 0.6922 0.2428; 0.0059 0.4204 0.2345; 0.6140 0.3199 0.2327; 0.1530 0.6810 0.2291", "Zr": "0.9797 0.9935 0.6630; 0.4755 0.5345 0.6571; 0.9854 0.4686 0.6569; 0.4699 0.0104 0.6521; 0.6582 0.6724 0.5712; 0.6432 0.1693 0.5709; 0.1410 0.2122 0.5665; 0.1265 0.7057 0.5649; 0.3172 0.3597 0.4825; 0.3042 0.8527 0.4804; 0.7991 0.8994 0.4782; 0.7874 0.3880 0.4745; 0.9636 0.5394 0.3918; 0.9734 0.0428 0.3916; 0.4561 0.5857 0.3886; 0.4451 0.0759 0.3855; 0.6349 0.7299 0.3042; 0.6236 0.2274 0.3019; 0.1173 0.2800 0.3005; 0.1142 0.7484 0.2920"}}, "notes_on_the_results": {"doubts": ["By formal charges, the crystal's polarisation and any moved ions leave over 11 μC/cm² on each face. So its energy and stress include those of the field and the changed polarisation throughout it, and aren't its faces' own.", "Some of its molecules are on no cation, and can turn at little cost, so its levels and the vacuum's step are those of just one of many nearly tied arrangements."]}, "run_times": ["a crystal's r²SCAN+rVV10 relaxation in VASP, with steps from PET-MAD, 10 runs (12 to 24 atoms): 274 to 1,537 s each on 16 vCPUs (AMD EPYC, Intel Xeon).", "a search of the faces with the learned potential PET-MAD, 5 runs (60 to 84 atoms): 288 to 1,656 s each on 16 vCPUs (AMD EPYC, Intel Xeon).", "a film's r²SCAN+rVV10 relaxation in VASP, with steps from PET-MAD, 7 runs (60 to 84 atoms): 636 to 2,165 s each on 16 vCPUs (AMD EPYC).", "relaxations with the learned potential PET-MAD, 4 runs (60 to 84 atoms): 38 to 103 s each on 8 vCPUs (AMD EPYC, Intel Xeon).", "a film's single points in VASP, in r²SCAN+rVV10, r²SCAN, PBEsol and the LDA, with Bader's charges by critic2, 2 runs (60 to 84 atoms): 2,123 to 2,198 s each on 16 vCPUs (AMD EPYC, Intel Xeon).", "a film's one-shot HSE06 single point in VASP, after one in r²SCAN+rVV10 (84 atoms): 1,790 s on 32 vCPUs (AMD EPYC).", "a crystal's single points in VASP, in r²SCAN+rVV10, r²SCAN, PBEsol and the LDA, with Bader's charges by critic2 (12 atoms): 209 s on 8 vCPUs (Intel Xeon).", "a crystal's one-shot HSE06 single point in VASP, after one in r²SCAN+rVV10, 3 runs (12 atoms): 171 to 297 s each on 8 vCPUs (AMD EPYC).", "a crystal's single points in VASP, in r²SCAN+rVV10, r²SCAN, PBEsol and the LDA, with Bader's charges by critic2, 2 runs (12 atoms): 179 to 240 s each on 16 vCPUs (AMD EPYC).", "a film's one-shot HSE06 single point in VASP, after one in r²SCAN+rVV10 (60 atoms): 1,203 s on 16 vCPUs (AMD EPYC).", "a crystal's r²SCAN+rVV10 relaxation in VASP, with steps from PET-MAD, 2 runs (12 atoms): 330 to 446 s each on 8 vCPUs (Intel Xeon).", "a molecule's r²SCAN+rVV10 relaxation in VASP, and its single points in the other functionals (3 atoms): 457 s on 16 vCPUs (AMD EPYC)."]}